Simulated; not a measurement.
{"formula": "CeS", "space_group": "Fm-3m", "property": "relaxed structure and ground state", "method": {"name": "optB88-vdW", "program": "VASP 6.6.1", "in_general": "The crystal is relaxed with density functional theory in VASP, a plane-wave PAW code, using optB88-vdW, a nonlocal van der Waals functional, with spin. DFT starts from a learned potential's guess (PET-MAD or PET-OMat) where that lies near the starting structure, and from the starting structure too where the guess goes far. A few collinear magnetic orders are tried wherever a moment survives, and the relaxation keeps the starting symmetry unless such an order lowers it. All this is at 0 K, for perfectly ordered crystals, without zero-point energy, spin–orbit coupling or a Hubbard U. VASP gives the energies, forces and stresses, and our own optimiser moves the atoms and the cell, with the stress corrected for the finite cutoff.", "caveats": ["A partly filled f shell can have several states, which VASP didn't search, so this one may not be the lowest. We haven't tested this functional against measurements on such crystals.", "The ground state's runs didn't search the filling of the open d or f shell, so a state of lower energy, perhaps with a gap, may have been missed."]}, "notes": ["Ce's 4f electrons are in the valence. Functionals often place such levels poorly, and we haven't tested optB88-vdW on them.", "A partly filled f shell can have several states, which VASP didn't search, so this one may not be the lowest. We haven't tested this functional against measurements on such crystals."], "structure": {"cell": {"a": 5.721}, "sites": [["Ce", "4a", 0, 0, 0], ["S", "4b", 0.5, 0.5, 0.5]], "relaxed_in": "optB88-vdW", "starting_structure": "a measured one from the Crystallography Open Database", "before_relaxation": {"space_group": "Fm-3m", "cell": {"a": 5.778}, "sites": [["Ce", "4a", 0, 0, 0], ["S", "4b", 0.5, 0.5, 0.5]]}}, "values": {"volume_Å3_per_atom": 23.41, "density_g_per_cm3": 6.11, "formation_energy_eV_per_atom": -2.168, "band_gap_eV": 0.0, "magnetic_order": "antiferromagnetic", "net_spin_moment_μB_per_formula_unit": 0.0, "largest_atomic_spin_moment_μB": 0.69}, "measured": ["Measured at an unlisted temperature: a = 5.778 Å (Wyckoff, Crystal Structures, volume 1, 1963; COD 9008614). The relaxed volume is 2.9% smaller."], "notes_on_the_results": {"notes": ["Relaxed CeS: space group Fm-3m, 2 atoms in the primitive cell, 23.41 Å³ per atom, 6.11 g/cm³", "Neighbours: Ce has 6 S at 2.86 Å [CeS₆ octahedron]. S has 6 Ce at 2.86 Å.", "Formation energy: −2.168 eV per atom, from fcc Ce (space group Fm-3m) and orthorhombic S₈ (space group Fddd).", "Magnetism: antiferromagnetic, with no net moment. Spins are opposed in 2/3 of the Ce–Ce pairs at 4.05 Å and in none at 5.72 Å. The spins form alternating (100) layers, 2.9 Å apart. The pairs that S bridges at over 140° are Ce–S–Ce at 5.72 Å (180°), all parallel. The moments within atomic spheres, whose radii are about 0.4 of each atom's shortest bond and so grow with it, are Ce ±0.69 μB.", "This is the lowest state found from 13 collinear starts. On the structure relaxed from parallel spins, rougher runs with fewer k-points give the states these energies in meV per Ce, by the share of Ce–Ce pairs that are opposed: this order (2/3 at 4.04 Å and none at 5.71 Å), −14.5; 2/3 at 4.04 Å and 1/3 at 5.71 Å, −13.9; half at 4.04 Å and all at 5.71 Å, −12.3; parallel (0.5 μB on Ce), 0. With each relaxed and with the full k-points, this state lies 14.6 meV per Ce below parallel spins. The list leaves out the state without moments, which lies at +0.9.", "Band gap (optB88-vdW): none, so it is a metal. The density of states at the Fermi level, averaged over about 0.1 eV, is 2.04 per eV per atom."]}, "run_times": {"this_calculation": ["VASP, optB88-vdW single point, 18 runs (light settings): from 13 s (2 atoms, 1,024 k-points) to 95 s (8 atoms, 256 k-points, spin-polarised) on 16 vCPUs, summing to 13 min.", "The learned potential PET-OMat, finite-difference Hessian to precondition DFT's relaxation, 9 runs: from 9 s (2 atoms) to 11 s (4 atoms) on 4 vCPUs (AMD EPYC), summing to 89 s.", "VASP, optB88-vdW relaxation, 10 runs (spin-polarised): from 65 s (2 atoms, 1,024 k-points, 3 steps) to 7.0 min (2 atoms, 10×10×10 k-mesh, 4 steps) on 16 vCPUs, summing to 38 min.", "VASP, optB88-vdW single point with band energies (4 atoms, 1,372 k-points, bands at 138 k-points, spin-polarised): 3.0 min on 16 vCPUs (Intel Xeon).", "Together these used 14 vCPU-hours."]}}